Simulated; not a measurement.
{"formula": "CsAu3S2", "space_group": "P-3m1", "property": "lattice thermal conductivity", "of": {"temperature_K": 600}, "method": {"name": "the phonons' Boltzmann equation with three-phonon, four-phonon and isotope scattering, and wave-like tunnelling between branches, on forces from r²SCAN+rVV10", "program": "The DFT code, phono3py 4.13 and FourPhonon 1.3, with our own scripts for the force constants", "known_error": "In our tests near 300 K, some in PBEsol, crystals that were too anharmonic for this method or had imaginary modes came out at 0.3 to 4 times the measured value."}, "notes": ["Wavevectors q are in the reciprocal axes of the conventional cell.", "The values leave out spin–orbit coupling.", "The remaining notes are on the crystal's structure and ground state.", "The gap in r²SCAN+rVV10 is typically 20 to 30% too narrow, by our tests.", "With spin–orbit coupling a gap in r²SCAN+rVV10 is usually too narrow, so it needn't be nearer the real one than the gap without."], "caution": "Some of these results are doubtful; see the notes after them.", "structure": {"cell": {"a": 6.218, "c": 4.984}, "sites": [["Cs", "1a", 0, 0, 0], ["Au", "3f", 0.5, 0, 0.5], ["S", "2d", "1/3", "2/3", 0.2021]], "relaxed_in": "r²SCAN+rVV10", "starting_structure": "a measured one from the Crystallography Open Database"}, "values": {"conductivity_W_per_m_K": null}, "ground_state": {"method": "r²SCAN+rVV10", "program": "dft", "energy_above_hull_meV_per_atom": 0, "magnetic_order": "none"}, "notes_on_the_results": {"notes": ["The conductivity isn't settled, since in displacements as large as thermal motion's at 600 K the cubic forces are 33.2% of the harmonic ones, and we trust force constants of the lattice at rest only up to 30%. The fitted force constants give no imaginary phonon.", "Its phonons' widths are on average 8.3% of their frequencies, where we trust this perturbation theory only up to 8%. Without four-phonon scattering, whose calculated rates are unsure once they are so high, the mean width would be 3.5%. The solution itself came to 0.35 W/(m K), as a mean over directions. That and the figures below may be far off, and count as no values. In our tests, crystals that were too anharmonic mostly came out at 0.4 to 0.9 times their measured conductivities, but CuI at 4 times. The force constants were fitted to the forces in 124 randomly displaced supercells, with Born charges found by perturbation theory with r²SCAN.", "By direction, the solution came to 0.40 W/(m K) in the plane of a and b, and 0.25 along c.", "The heat capacity is 1.47 MJ/(m³ K). In displacements as large as classical thermal motion's, the cubic forces are 33% of the harmonic ones. The strongest bonds set that figure, which says little of a loosely held atom. Over all the modes, most of which carry little heat, the phonons' widths are on average 8.3% of their frequencies, and would be 3.5% without four-phonon scattering. Four-phonon collisions make 38% of the scattering of those that carry the heat.", "Half of the heat is carried by phonons below 21 cm⁻¹, and nine tenths below 68, in a spectrum that reaches 340 and whose widest gap runs from 93 to 285. Half is carried by free paths of over 3.9 nm, in modes that hold 2.4% of the heat capacity. Half is carried by phonons that are faster than 1.0 km/s, and half by those that live longer than 3.5 ps. These medians follow whichever modes still carry the heat, so more scattering can raise them.", "By frequency, in steps of 10 cm⁻¹ from zero, the shares of the heat are 11, 34, 28, 7, 3, 4, 6 and 5%, with 3% above 80. By branch, counted from the lowest at each wavevector, the first 6 carry 27, 27, 25, 2, 2 and 1%, and the other 12 together 17%.", "These are the 8 modes with the largest shares of the heat on this mesh of 1,815 wavevectors, each with its number of equivalent wavevectors, its frequency, speed and lifetime, and their joint share: branch 3 at q = (1/11, 0, 1/15), ×6, 13 cm⁻¹, 1.8 km/s, 12 ps, 2.2%; branch 3 at q = (1/11, 0, 0), ×6, 11 cm⁻¹, 2.1 km/s, 7.0 ps, 2.0%; branch 3 at q = (0, 1/11, 1/15), ×6, 15 cm⁻¹, 2.0 km/s, 6.8 ps, 1.6%; branch 3 at q = (0, 0, 1/15), ×2, 7 cm⁻¹, 1.5 km/s, 36 ps, 1.6%; branch 2 at q = (1/11, 0, 0), ×6, 7 cm⁻¹, 1.3 km/s, 12 ps, 1.3%; branch 2 at q = (1/11, 1/11, 2/15), ×12, 13 cm⁻¹, 1.4 km/s, 7.2 ps, 1.1%; branch 3 at q = (1/11, 1/11, 1/15), ×12, 21 cm⁻¹, 1.8 km/s, 3.6 ps, 1.1%; branch 2 at q = (1/11, 1/11, 1/15), ×12, 12 cm⁻¹, 1.5 km/s, 5.0 ps, 1.0%. The modes nearest Γ also stand for the longer waves that the mesh misses, so their shares, and those of the lowest frequencies, depend on the mesh. The four-phonon rates are sampled at random, so the lifetime and share of a mode that is scattered mostly that way can be far off.", "It would be 57% higher without four-phonon scattering, the same with one isotope of each element, and 1% lower by relaxation times, which treat every collision as resisting the flow. Tunnelling between modes gives 33% of it, or 0.11 W/(m K), which is left out of the shares of the heat above. Our own correction for the longest sound waves, which phono3py's mesh samples poorly, gives 4% of the conductivity. In grains of 100 nm, whose walls scatter every phonon, it is 0.33 W/(m K), or 94% as much. That includes 0.12 W/(m K) of tunnelling, which was calculated again with the walls' scattering added to the modes' widths. Of the heat in those grains, tunnelling aside, half is carried below 22 cm⁻¹ and nine tenths below 68, and the lowest three branches carry 77%. With tunnelling, the conductivity within such a grain is 0.38 W/(m K) along a, 0.38 along b and 0.24 along c. Tunnelling isn't calculated again for the mean values without four-phonon scattering and with one isotope of each element, but is held at 0.11 W/(m K).", "By the fitted force constants, the lowest optical mode at Γ is 49 cm⁻¹, moving the atoms mostly perpendicular to c, with 100% of its kinetic energy on Au; and the lowest mode of the waves that double the cell, at L, is 24 cm⁻¹, moving the atoms mostly perpendicular to c, with 76% of its kinetic energy on Au, 14% on Cs and 10% on S. Under 40 cm⁻¹ the fit can be off by tens of cm⁻¹, and can hide a weak instability. A mode can be low because its atoms are heavy, so these shares needn't show which atom is held most loosely.", "At 600 K its phonons are strongly damped. Heat then also shifts their frequencies, which is left out, and can change the value by a third or more.", "A separate calculation of its harmonic spectrum, by frozen waves, found no imaginary mode at its own wavevectors.", "The remaining notes are on the crystal's structure and ground state.", "Learned potentials relaxed some other structures of this formula and put them higher, and DFT didn't calculate them, so one may still be lower."]}, "run_times": {"this_property": ["Drawing of randomly displaced supercells: 1 s on 4 vCPUs (AMD EPYC).", "r²SCAN+rVV10 single point, 76 runs: from 7 s (18 atoms, 24 k-points) to 17 s (30 atoms, 12 k-points) on 16 vCPUs (AMD EPYC), summing to 13 min.", "r²SCAN+rVV10 single point, 52 runs: from 11 s (18 atoms, 12 k-points) to 21 s (30 atoms, 6 k-points) on 4 vCPUs (AMD EPYC), summing to 14 min.", "r²SCAN DFPT permittivity and Born charges with their ground state (6 atoms, 150 k-points, further k-points of its own for the field's response): 17 s on 16 vCPUs (AMD EPYC).", "phono3py and FourPhonon, phonon Boltzmann transport with three-phonon scattering and randomly sampled four-phonon processes, after a fit of force constants to given forces (6 atoms, 1,815 three-phonon q-points): 4.6 min on 16 vCPUs (AMD EPYC).", "Together these used 5.7 vCPU-hours."]}}